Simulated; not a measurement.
{"formula": "C24H16Au2N8Pt", "space_group": "P-1", "property": "relaxed structure and formation energy", "method": {"name": "r²SCAN+rVV10", "program": "dft", "known_error": "On molecular and organic crystals with hydrogen in our tests, none with a Hubbard U, it put 14 formation energies 0.1 eV per atom below their measured enthalpies, and made volumes 5% too small, on average. Its competing phases and elements may have used any of our builds. Put on one zero, their energies agreed within 0.13 meV per atom in nine of ten, but about one magnetic run in fifty ended in another state."}, "notes": ["The values with spin–orbit coupling rest on a further run, with no atom moved. All the others leave it out.", "The hull is built from a list of measured and predicted phases of these elements, in the same method. Most of those were relaxed by a learned potential and then loosely by DFT, which in a few left the potential's cell as it was.", "In our tests the cohesive energies of 22 transition metals missed by 0.4 eV per atom on average, and a compound carries its elements' errors in proportion.", "The formation energy leaves out zero-point energy, which matters with so much hydrogen.", "The cohesive energy is relative to free atoms, and not to free molecules.", "An organic compound can lie far above the hull and still keep, since its bonds change only over high barriers.", "The groups are judged by their atoms' distances, and leave out bonds to metals.", "A label such as C1 counts that element's sites, in the structure's order.", "Our list of phases has no other structure of this formula, so none was compared."], "caution": "Some of these results are doubtful; see the notes after them.", "values": {"formation_energy_eV_per_atom": 0.096, "energy_above_hull_meV_per_atom": 256, "cohesive_energy_eV_per_atom": 5.29, "band_gap_eV": 1.86, "gap_is_direct": false, "least_direct_gap_eV": 1.91, "density_g_per_cm3": 3.06, "volume_Å3_per_atom": 10.68, "magnetic_order": "none", "formation_energy_with_spin_orbit_eV_per_atom": 0.097, "band_gap_with_spin_orbit_eV": 1.76, "least_direct_gap_with_spin_orbit_eV": 1.79, "covalent_groups_of_non_metals_per_formula_unit": {"C10H8N2": 2, "CN": 4}, "dimensions_of_bonding": 0, "is_polar": false, "nearest_neighbours_Å": {"C–H": 1.08, "C–N": 1.16, "Au–C": 1.98, "Pt–N": 2.02}, "neighbours": {"Pt": "4 N at 2.02 Å [PtN₄ square, angles 79 to 101°]", "Au": "2 C at 1.98 Å (169° apart)", "C1 and C7": "1 H at 1.08 Å, 1 N at 1.34 Å and 1 C at 1.38 Å (N–C–C 122°)", "C2, C4, C5, C9, C10 and C11": "1 H at 1.08 Å and 2 C at 1.38 to 1.39 Å (C–C–C 119 to 120°)", "C3 and C6": "1 N at 1.36 Å and 2 C at 1.38 to 1.46 Å", "C8 and C12": "1 N at 1.16 Å and 1 Au at 1.98 Å (N–C–Au 171 to 172°)", "N1 and N2": "2 C at 1.34 to 1.36 Å (119° apart) and 1 Pt at 2.02 Å", "N3 and N4": "1 C at 1.16 Å", "H1, H2, H3, H4, H5, H6, H7 and H8": "1 C at 1.08 Å"}, "shortest_distances_of_other_pairs_Å": {"Pt–Au": 3.12, "Au–Au": 3.32}, "lowest_mixture_of_other_formulas": [{"formula": "C", "share_of_atoms": 0.431}, {"formula": "NH3", "space_group": "P2_13", "share_of_atoms": 0.314, "formation_energy_eV_per_atom": -0.365, "structure_is_from": "the Materials Project"}, {"formula": "C3H6N6", "space_group": "P2_1/c", "share_of_atoms": 0.196, "formation_energy_eV_per_atom": -0.23}, {"formula": "Au", "share_of_atoms": 0.039}, {"formula": "Pt", "share_of_atoms": 0.02}], "energy_above_that_mixture_meV_per_atom": 256}, "structure": {"cell": {"a": 6.924, "b": 9.207, "c": 9.148, "alpha": 75.03, "beta": 77.1, "gamma": 79.98}, "sites": [["Pt", "1a", 0, 0, 0], ["Au", "2i", 0.3429, 0.0211, 0.161], ["C", "2i", 0.0908, 0.3007, 0.7852], ["C", "2i", 0.1322, 0.3949, 0.6404], ["C", "2i", 0.1579, 0.0884, 0.6797], ["C", "2i", 0.1809, 0.3339, 0.5115], ["C", "2i", 0.1966, 0.1781, 0.532], ["C", "2i", 0.202, 0.924, 0.7178], ["C", "2i", 0.2485, 0.7162, 0.9206], ["C", "2i", 0.2621, 0.2427, 0.129], ["C", "2i", 0.2881, 0.8377, 0.6111], ["C", "2i", 0.3405, 0.6256, 0.8191], ["C", "2i", 0.3553, 0.6859, 0.6624], ["C", "2i", 0.3934, 0.7983, 0.2316], ["N", "2i", 0.0957, 0.1512, 0.8042], ["N", "2i", 0.1738, 0.8604, 0.8716], ["N", "2i", 0.1963, 0.3686, 0.1249], ["N", "2i", 0.4022, 0.669, 0.2874], ["H", "2i", 0.0564, 0.3452, 0.8876], ["H", "2i", 0.1249, 0.5148, 0.6315], ["H", "2i", 0.2128, 0.4053, 0.3966], ["H", "2i", 0.2372, 0.673, 0.0434], ["H", "2i", 0.2428, 0.1268, 0.4336], ["H", "2i", 0.3062, 0.8887, 0.4888], ["H", "2i", 0.3989, 0.5096, 0.8635], ["H", "2i", 0.423, 0.617, 0.5802]], "relaxed_in": "r²SCAN+rVV10", "before_relaxation": {"source": "a measured one from the Crystallography Open Database", "space_group": "P-1", "cell": {"a": 7.051, "b": 9.248, "c": 9.273, "alpha": 75.08, "beta": 77.25, "gamma": 79.74}, "sites": [["Pt", "1a", 0, 0, 0], ["Au", "2i", 0.3323, 0.0221, 0.1721], ["C", "2i", 0.088, 0.3024, 0.7893], ["C", "2i", 0.13, 0.3942, 0.6467], ["C", "2i", 0.1577, 0.0892, 0.6849], ["C", "2i", 0.1802, 0.3316, 0.523], ["C", "2i", 0.1994, 0.1803, 0.5415], ["C", "2i", 0.2031, 0.9265, 0.7218], ["C", "2i", 0.2496, 0.7181, 0.9223], ["C", "2i", 0.2529, 0.2438, 0.1381], ["C", "2i", 0.2897, 0.8383, 0.6185], ["C", "2i", 0.3418, 0.6273, 0.8226], ["C", "2i", 0.3551, 0.6864, 0.6688], ["C", "2i", 0.3878, 0.7998, 0.2375], ["N", "2i", 0.0964, 0.1533, 0.8068], ["N", "2i", 0.1761, 0.8612, 0.8746], ["N", "2i", 0.1915, 0.3679, 0.1293], ["N", "2i", 0.4038, 0.6722, 0.2858], ["H", "2i", 0.0528, 0.3451, 0.8759], ["H", "2i", 0.1241, 0.5, 0.6344], ["H", "2i", 0.2018, 0.3946, 0.4237], ["H", "2i", 0.2385, 0.6767, 0.0283], ["H", "2i", 0.2416, 0.1366, 0.4558], ["H", "2i", 0.3043, 0.8819, 0.5126], ["H", "2i", 0.3949, 0.526, 0.8597], ["H", "2i", 0.4082, 0.6245, 0.5985]]}}, "measured": ["Measured at 90 K: a = 7.051 Å, b = 9.248 Å, c = 9.273 Å, α = 75.08°, β = 77.25° and γ = 79.74° (Inorganic Chemistry, 2005; COD 1100709). The relaxed volume is 3.6% smaller. In the measured cell, the relaxed fractional coordinates put every atom but H within 0.12 Å of its measured place, and every H within 0.25 Å. A measured place of H is often rough, above all where it was found with X-rays, which hardly see H and put it too near the atom that it is bonded to."], "notes_on_the_results": {"notes": ["DFT reaches this structure both by itself and after a learned potential has taken the relaxation's first steps. No distortion of lower symmetry was looked for, except any that an order of spins or orbitals brings, so the crystal may be unstable against one.", "The strongest bonds, judged by their lengths, form separate PtC₂₀N₄H₁₆ and AuC₂N₂ groups, and the shortest contact between those is H–H at 2.32 Å. That joins two of one kind of part, and not parts of different kinds. Between atoms other than H it is Pt–Au at 3.12 Å.", "The formation energy is relative to fcc Pt, fcc Au, graphite, N₂ molecules and H₂ molecules.", "No moments survive from a start with parallel spins.", "The band gap is indirect, from the zone-boundary point k = (0.5, 0.5, 0.5) to the zone-boundary point k = (0, 0.5, 0.5). The least direct gap lies at the zone-boundary point k = (0, 0.5, 0.5). Here k is in the reciprocal axes of the conventional cell.", "In our tests on crystals of molecules, so narrow a gap in r²SCAN+rVV10 was typically 25 to 40% narrower than HSE06's."]}, "run_times": {"relaxation_and_ground_state": ["The learned potential PET-MAD, first guess at the structure, which DFT may not use (51 atoms): 24 s on 4 vCPUs (Intel Xeon).", "r²SCAN+rVV10 single point, 3 runs (51 atoms): from 8 s (12 k-points) to 13 s (18 k-points, spin-polarised) on 16 vCPUs (AMD EPYC), summing to 32 s.", "r²SCAN+rVV10 relaxation, 5 runs (51 atoms): from 15 s (18 k-points, 2 steps) to 30 s (12 k-points, 9 steps) on 16 vCPUs, summing to 2.0 min.", "r²SCAN+rVV10 single point with band energies, 2 runs (51 atoms, 18 k-points): 24 s (bands at 94 k-points) and 29 s (bands at 61 k-points) on 16 vCPUs (AMD EPYC).", "r²SCAN+rVV10+SOC single point with band energies (51 atoms, 12 k-points, bands at 15 k-points): 28 s on 16 vCPUs (AMD EPYC).", "Together these used 63 vCPU-minutes."]}}